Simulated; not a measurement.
{"formula": "Ba2AlTeO6", "space_group": "R-3m", "property": "band gap", "method": {"name": "HSE06, without phonons or spin–orbit coupling, but for the values that name the coupling", "program": "dft", "known_error": "In our tests on 150 semiconductors to which it gave 1 to 4 eV, HSE06 missed the measured gap by 0.3 eV on average, and was up to about 1 eV too narrow in ionic ones."}, "notes": ["HSE06's band edges were sought on its k-mesh, at points where the ground state's bands lie at or near their edges, and where its own levels pointed to a narrower gap. So a place that symmetry doesn't fix is usually taken from those bands, and is only rough.", "The change that spin–orbit coupling makes to the gap is from HSE06 made self-consistent with it.", "Coordinates of k are in the reciprocal axes of the conventional cell."], "structure": {"cell": {"a": 5.839, "c": 28.908}, "sites": [["Ba", "6c", 0, 0, 0.1246], ["Ba", "6c", 0, 0, 0.2854], ["Al", "6c", 0, 0, 0.4056], ["Te", "3a", 0, 0, 0], ["Te", "3b", 0, 0, 0.5], ["O", "18h", 0.1479, 0.8521, 0.4583], ["O", "18h", 0.16, 0.84, 0.6227]], "relaxed_in": "r²SCAN", "starting_structure": "a calculated one from the Alexandria database"}, "values": {"band_gap_eV": 3.58, "gap_type": "indirect", "valence_top_at": "near k = (0.32, 0.32, 0)", "conduction_bottom_at": "Γ", "least_direct_gap_eV": 4.06, "least_direct_gap_at": "zone-boundary point k = (0.5, 0, 0.5)", "band_gap_with_spin_orbit_eV": 3.58, "least_direct_gap_with_spin_orbit_eV": 4.03}, "ground_state": {"method": "r²SCAN", "program": "dft", "energy_above_hull_meV_per_atom": 102, "band_gap_eV": 2.76, "band_gap_with_spin_orbit_eV": 2.76, "magnetic_order": "none"}, "run_times": {"this_property": ["HSE06 single point with band energies, 2 runs (20 atoms): 16 s (16 k-points, bands at 2 k-points) and 20 s (32 k-points, bands at 1 k-point) on 16 vCPUs (AMD EPYC).", "HSE06+SOC single point with band energies (20 atoms, 16 k-points, bands at 2 k-points): 1.9 min on 16 vCPUs (AMD EPYC).", "Together these used 41 vCPU-minutes."]}}